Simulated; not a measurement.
{"formula": "CoVTe4", "space_group": "P2/m", "property": "orbital make-up of the electronic states", "method": {"name": "r²SCAN+rVV10, with Löwdin's projections of the states", "program": "our DFT code", "known_error": "In our tests on 61 crystals, our DFT code and VASP agreed within 0.05 eV on a centre and 1 point on a share nine times in ten, but another choice of orbitals often changes a share by 10 to 60% of itself, and typically moves a centre by 0.1 eV, or by 0.3 for an early metal's d and 0.7 for a metal's p."}, "notes": ["Our DFT code projects the states on free atoms' orbitals, made orthogonal by Löwdin's method, and our own script averages over energy, so counts and shares are approximate.", "A shell's centre is the mean energy of the middle 80% of its filled states, over all its element's atoms, and its marks are the means around their 10% and 90% points. Its count includes its share of the bonds, so a formally empty shell has one too.", "Energies are from the Fermi level, and states are counted down to −12 eV, or −17 for V 3d, Te 5s and Te 5p. A shell may have gaps between its marks, so its centre is a mean and needn't be a level. Weight in a distant band can pull a mark far out, and the centre too.", "Densities of states are of both spins, and are converged to about 5%, except beside narrow peaks and in dips. Those at the Fermi level are averaged over about 0.1 eV, so beside a steep edge they take in its tail.", "The rest of the states lies in shells that aren't named, such as most elements' outer s, or in no orbital, as between the atoms. Most metals' empty p shells aren't projected on, so their neighbours' counts and shares take in part of that weight.", "These states are calculated without spin–orbit coupling, which would split Te 5p.", "The remaining notes are on the crystal's structure and ground state.", "r²SCAN+rVV10 can give a metal moments that are too large, or that the real one lacks, and can choose the wrong order."], "caution": "The crystal's structure or ground state is in some doubt; see the notes after the results.", "values": {"filled_shells": {"Co 3d": {"electrons_per_atom": 8.0, "centre_eV": -1.64, "lower_mark_eV": -3.4, "upper_mark_eV": -0.5}, "V 3d": {"electrons_per_atom": 3.9, "centre_eV": -1.58, "lower_mark_eV": -4.3, "upper_mark_eV": -0.3}, "Te 5s": {"electrons_per_atom": 1.9, "centre_eV": -11.26, "lower_mark_eV": -12.4, "upper_mark_eV": -8.0}, "Te 5p": {"electrons_per_atom": 4.2, "centre_eV": -2.97, "lower_mark_eV": -5.1, "upper_mark_eV": -0.9}}, "states_at_the_fermi_level_per_eV_per_atom": 0.62, "mean_states_per_eV_per_atom_in_ranges_from_the_fermi_level": {"−1.5 to 0 eV": 1.1, "−0.3 to 0 eV": 0.73, "0 to 0.3 eV": 0.47, "0 to 1.5 eV": 0.52}, "shares_at_the_fermi_level_percent": {"Te 5p": 46, "V 3d": 26, "Co 3d": 24, "Te 5s": 2, "the rest": 3}, "states_at_the_fermi_level_per_eV_per_atom_of_its_element": {"Co 3d": 0.88, "V 3d": 0.96, "Te 5s": 0.015, "Te 5p": 0.43}}, "structure": {"cell": {"a": 5.977, "b": 3.709, "c": 6.604, "beta": 91.36}, "sites": [["Co", "1a", 0, 0, 0], ["V", "1f", 0, 0.5, 0.5], ["Te", "2m", 0.2594, 0, 0.3225], ["Te", "2n", 0.2372, 0.5, 0.8518]], "relaxed_in": "r²SCAN+rVV10", "starting_structure": "a calculated one from the Alexandria database"}, "ground_state": {"method": "r²SCAN+rVV10", "program": "our DFT code", "energy_above_hull_meV_per_atom": 114, "magnetic_order": "antiferromagnetic", "kind_of_order_is_decided_in_this_method": false}, "notes_on_the_results": {"notes": ["Within 1.5 eV of the Fermi level the density of states, per eV and atom and averaged over about 0.1 eV, is highest (1.39) at −1.15 eV. Within 1.5 eV of the Fermi level it is lowest (0.29) at +0.95 eV.", "The remaining notes are on the crystal's structure and ground state.", "The magnetic order is undecided, since the lowest states are too close to rank with confidence."]}, "run_times": {"this_property": ["Our DFT code, r²SCAN+rVV10 single point with density of states (12 atoms, 180 k-points, 1,080-point k-mesh for the density of states, spin-polarised): 2.7 min on 16 vCPUs (Intel Xeon)."]}}